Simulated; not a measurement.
{"formula": "YRhCu", "space_group": "Cmcm", "property": "plasma frequency and Fermi velocity", "method": {"name": "r²SCAN", "program": "The DFT code and BoltzTraP2 26.3.1", "known_error": "In our tests on 28 metals, its plasma frequencies missed the measured ones by 13% in the median and were mostly too high, most of all in the magnets Fe and FeSn, at 1.7 and 2.6 times the measured."}, "notes": ["BoltzTraP2 interpolated the bands from 333 irreducible k-points. The sums over the Fermi surface are at 300 K, without spin–orbit coupling. The plasma frequency is Drude's, unscreened. All electrons are taken to have one mean free path λ, which isn't calculated. Correlations that make electrons heavier are left out."], "values": {"plasma_frequency_eV": 4.52, "rms_fermi_velocity_1e5_m_per_s": 5.66, "resistivity_times_mean_free_path_1e-16_ohm_m2": 14.7, "lowest_plasma_frequency_eV": 4.03, "highest_plasma_frequency_eV": 4.89, "resistivity_times_mean_free_path_along_best_axis_1e-16_ohm_m2": 12.6, "resistivity_times_mean_free_path_along_worst_axis_1e-16_ohm_m2": 18.2}, "structure": {"cell": {"a": 4.152, "b": 9.631, "c": 5.341}, "sites": [["Y", "4c", 0, 0.2977, 0.25], ["Rh", "4c", 0, 0.5894, 0.25], ["Cu", "4a", 0, 0, 0]], "relaxed_in": "r²SCAN", "starting_structure": "a calculated one from the Alexandria database"}, "ground_state": {"method": "r²SCAN", "program": "dft", "energy_above_hull_meV_per_atom": 47, "magnetic_order": "none"}, "notes_on_the_results": {"notes": ["The plasma frequency is 4.89 eV along a, 4.59 along c and 4.03 along b, with a root mean square of 4.52. On their own k-mesh, these sums have 0.43 states per eV and atom at the Fermi level.", "The resistivity times λ is 12.6 × 10⁻¹⁶ Ω m² along a, 14.3 along c and 18.2 along b, with a harmonic mean of 14.7."]}, "run_times": {"this_property": ["r²SCAN single point with band energies (6 atoms, 384 k-points, bands at 136 k-points): 20 s on 4 vCPUs (AMD EPYC).", "r²SCAN single point with band energies, 2 runs (6 atoms, 384 k-points): 8 s (bands at 333 k-points) and 11 s (bands at 320 k-points) on 16 vCPUs (AMD EPYC).", "BoltzTraP2, band interpolation and Boltzmann transport, 2 runs (6 atoms, 4 bands): 5 s (136 irreducible k-points) and 5 s (333 irreducible k-points) on 4 vCPUs (AMD EPYC).", "Together these used 7.1 vCPU-minutes."]}}